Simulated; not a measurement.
{"formula": "TlTaS2", "space_group": "P6_3/mmc", "property": "band gap", "method": {"name": "HSE06, without phonons or spin–orbit coupling, but for the values that name the coupling", "program": "dft", "known_error": "In our tests HSE06 closed several narrow gaps, of up to 0.3 eV, and an optical one of 0.75 eV. A zero can also be false where the real crystal has a lower symmetry."}, "notes": ["The calculation keeps the crystal's symmetry, so it could miss a gap that needs orbitals or charges to order, or atoms to pair."], "structure": {"cell": {"a": 3.355, "c": 16.762}, "sites": [["Tl", "2a", 0, 0, 0], ["Ta", "2b", 0, 0, 0.25], ["S", "4f", "1/3", "2/3", 0.1577]], "relaxed_in": "r²SCAN+rVV10", "starting_structure": "a calculated one, made by putting other elements into a structure from the Materials Project or the Crystallography Open Database and relaxing it with the learned potential PET-OMat"}, "values": {"band_gap_eV": 0.0, "band_gap_with_spin_orbit_eV": 0.0}, "ground_state": {"method": "r²SCAN+rVV10", "program": "dft", "energy_above_hull_meV_per_atom": 0, "band_gap_eV": 0.0, "band_gap_with_spin_orbit_eV": 0.0, "magnetic_order": "none"}, "notes_on_the_results": {"notes": ["When HSE06 is made self-consistent with spin–orbit coupling, there is still no gap."]}, "run_times": {"this_property": ["HSE06 single point with band energies (8 atoms, 128 k-points, bands at 3 k-points): 47 s on 16 vCPUs (AMD EPYC).", "HSE06 single point (8 atoms, 128 k-points): 20 s on 16 vCPUs (AMD EPYC).", "r²SCAN+SOC single point with band energies (8 atoms, 200 k-points, with a search for the band edges over many further k-points): 5 s on 16 vCPUs (AMD EPYC).", "HSE06+SOC single point (8 atoms, 128 k-points): 2.1 min on 16 vCPUs (Intel Xeon).", "r²SCAN single point, 2 runs (8 atoms): 6 s (98 k-points) and 12 s (675 k-points) on 4 vCPUs (Intel Xeon).", "r²SCAN single point with band energies (8 atoms, 432 k-points, bands at 138 k-points): 18 s on 4 vCPUs (Intel Xeon).", "Together these used 55 vCPU-minutes."]}}